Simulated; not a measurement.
{"film": "amorphous Ga–Zn oxide (Ga:Zn = 2:1)", "defect": "one added F", "method": "Plane-wave PAW DFT in our DFT code, at the one k-point (¼, ¼, ¼) and at the film's own fixed lattice. r²SCAN found the structures, with the middle of a smooth cutoff at 330 eV in the searches and then at 540 eV. HSE06, DD-PBE0 and HISS are single points at those structures, at 510 eV. DD-PBE0 has 1/ε∞ = 0.313 of exact exchange, by the film's calculated ε∞, and HISS is a double range-separated hybrid. An even number of electrons was relaxed without spin, and then tested for a lower magnetic state in r²SCAN, but not in the hybrids. \"HSE06, relaxed\" is no single point, but has each structure converged again in HSE06. At each charge DFT relaxed starting structures about the site. Where a first round of those gave a form of the wanted sort, with an even number of electrons, a learned potential proposed more. The lowest form of that sort was taken, which needn't be the lowest in the cell. Where hops were searched, it then settled, step by step, into any lower minimum that it reaches with its charge kept, either over less than 0.2 eV or, if that minimum is no hop away, by a way no higher than its lowest hop. The film wasn't annealed about it. Only the ion F⁻ was searched, between the film's atoms or in the place of an O that it pushes out. The first starts lay within about 3.5 Å of the chosen O, and were followed wherever they relaxed to. A formation energy has the Fermi level at the same method's conduction edge, counts F from ½F₂ at rest, and has Kumagai and Oba's correction for a charge's images. A site that has no such form, as one that traps nothing, has no value. Two sites that lead to one form count once. Each quantity is over the sites that have it in all the methods shown, if there are at least four, and a method that lacks over a fifth of its sites isn't shown. Any groups are by the metals about the defect's anion, or for a level or a filling about the O that was taken out.", "film's_making": "The film is modelled by 8 cubic, periodic and stoichiometric cells of 168 atoms, with no surface and no hydrogen of their own. A learned potential cooled each from a melt, at 10 K/ps from 1,900 to 700 K, at no pressure. r²SCAN relaxed the cells to zero pressure, though a cube keeps a shear stress of about 1 GPa, and aged them: it put a vacancy (neutral, and +2) or a proton at each O, or a hydride beside each metal atom, relaxed, undid that and relaxed again, and kept any form that was over 0.04 eV lower with no O–O or metal–metal bond. A wider search can still find lower ones. A sputtered or ALD film isn't made so, and its structure may differ.", "known_errors": {"levels": "At 30 sites of ten such defects in three compositions, r²SCAN's search was repeated with up to twice the starts and other random shakes. Of their 55 forms, 51 kept their energy within 0.05 eV. The other four differed by 0.3 to 0.5 eV (20 to 35% of r²SCAN's mean gap), two each way, so a search can miss a lower form. In cells four times as large, relaxed again in r²SCAN at the lower cutoff and with no new search, 55 formation energies moved by 0.13 eV, and 39 levels by 0.12 (root mean squares; both about 9% of that gap). Those of charged added O, of two holes and of two trapped electrons moved by up to 0.5. At the same structures, 16 r²SCAN levels differed in VASP by 0.04 eV, and 47 formation energies by 0.08 (root mean squares; 3 and 6% of that gap)."}, "lab_check": {"levels": "No energy or level of this defect in an amorphous film was compared with a measurement, so those and their trends with composition are unchecked. In crystals, the enthalpies of making ZnF₂ and GaF₃ from their metals' oxides and F₂, with O₂ given off, were compared with measured ones, at 298 K and with r²SCAN's harmonic modes. HSE06's were 2.5% off (0.05 eV for each F; a root mean square), within our bar of 0.2 eV, r²SCAN's and DD-PBE0's 3%, and HISS's 6%. HSE06's gap of amorphous InGaZnO₄ is 21% under measured ones, and DD-PBE0's and HISS's are 8 to 9% over."}, "density_g/cm³": 5.08, "sites": "16 in 8 cells, each an O that was chosen at random, apart from its cell's others", "of_which_are_in_a_lower_form_of_their_cell,_to_which_the_defect_led,_and_needn't_be_typical": 1, "of_which_had_their_hops_searched,_and_so_could_settle_lower": 16, "mean_gap_eV": {"r²SCAN": 1.86, "HSE06": 3.08, "DD-PBE0": 4.43, "HISS": 4.04, "HSE06, relaxed": 3.11}, "the formation energy at charge −1, in eV": {"sites": 16, "mean": {"r²SCAN": -3.55, "HSE06": -3.59, "DD-PBE0": -4.22, "HISS": -4.18, "HSE06, relaxed": -3.61}, "standard_deviation": {"r²SCAN": 0.29, "HSE06": 0.32, "DD-PBE0": 0.34, "HISS": 0.37, "HSE06, relaxed": 0.32}, "least": {"r²SCAN": -4.28, "HSE06": -4.45, "DD-PBE0": -5.18, "HISS": -5.27, "HSE06, relaxed": -4.46}, "most": {"r²SCAN": -3.18, "HSE06": -3.23, "DD-PBE0": -3.85, "HISS": -3.82, "HSE06, relaxed": -3.25}, "HSE06's_mean_by_the_metals": {"Ga2": "-3.38 at 4 sites", "GaZn": "-3.63 at 6 sites"}}}